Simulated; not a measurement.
{"formula": "ZnGaAsS", "space_group": "R3m", "property": "point defect", "of": {"defect": "As on S's site"}, "method": {"name": "DD-RSH-CAM supercell at one k-point, with the atoms held where r²SCAN left them after a search in PBEsol, and corrected for its size", "program": "VASP 6.6.1, with our DFT code for the band gap and the permittivities, and pydefect 0.10.1 for the correction"}, "notes": ["Charges from +1 to −1 were calculated, in a supercell of 48 atoms whose images lie 10.4 Å apart. There, at one mean-value k-point, away from Γ, VASP relaxed nine defect structures with PBEsol, and then, with r²SCAN, the best at each charge that the defect held. A relaxation stops, often at its first step in the second functional, once it is predicted to gain under 4 meV more in the first or 8 meV in the second, and that gain is counted. One that runs out of steps may have up to 50 meV left. The size correction (after Kumagai and Oba) uses a static permittivity of 10.7 to 11.1 by axis.", "The remaining notes are on the crystal's structure and ground state.", "The gap in r²SCAN is typically 20 to 30% too narrow, by our tests."], "caution": "Some of these results are doubtful; see the notes after them.", "values": {"stable_charges": null, "transition_levels": null}, "structure": {"cell": {"a": 3.922, "c": 19.163}, "sites": [["Zn", "3a", 0, 0, 0], ["Ga", "3a", 0, 0, 0.4974], ["As", "3a", 0, 0, 0.8732], ["S", "3a", 0, 0, 0.3748]], "relaxed_in": "r²SCAN", "starting_structure": "a calculated one, made by putting other elements into a structure from the Materials Project or the Crystallography Open Database and relaxing it with the learned potential PET-OMat"}, "ground_state": {"method": "r²SCAN", "program": "our DFT code", "energy_above_hull_meV_per_atom": 40, "magnetic_order": "none"}, "notes_on_the_results": {"notes": ["VASP then ran DD-RSH-CAM on two of the defect's structures and on the perfect cell, with the atoms held. Those are the states that were stable in r²SCAN or might become so, and the hybrid hasn't tested any other charge. The valence-band top is the perfect cell's highest level, moved by r²SCAN's step from its k-point to the true top, and the gap of 2.2 eV is DD-RSH-CAM's by our DFT code. DD-RSH-CAM's share of exact exchange falls from 100% at short range to 13% at long range, which is the inverse of the crystal's electronic permittivity, and is half way between at 0.4 Å.", "Its levels in DD-RSH-CAM aren't settled, since at a charge of 0 a carrier has a wide orbital, which in so small a cell gains up to 0.2 eV too much by exchange with itself.", "Counting from the valence-band top, the study from r²SCAN's energies, in HSE06's gap of 1.9 eV, has (0/−1) shallow, about 0.045 eV from the valence-band top by a hydrogen-like model.", "These further numbers aren't settled. By DD-RSH-CAM's own states, at 0 and −1, (0/−1) lies 0.21 eV above the valence-band top. The energy of so spread a hole depends on the cell. At its one k-point, the perfect crystal's highest filled level lies 0.36 eV below the valence-band top, and the hole gains up to 0.23 eV by exchange with itself."], "on_the_method": {"known_error": "This sort of defect wasn't checked systematically, but donors' levels deeper than 0.1 eV were 0.4 eV from measured ones on average, and anion vacancies' 0.2 eV."}}, "run_times": {"this_property": ["Our DFT code, r²SCAN DFPT permittivity and Born charges with their ground state (4 atoms, 256 k-points, 864-point k-mesh for the density and further k-points of its own for the field's response): 74 s on 4 vCPUs (Intel Xeon 6975P-C).", "Our DFT code, RPA@r²SCAN dielectric matrix at one q-point with its ground state (4 atoms, 4 k-points, 764 empty bands, 150 eV screening cutoff): 8 s on 4 vCPUs (AMD EPYC).", "Our DFT code, DD-RSH-CAM single point (4 atoms, 196 k-points): 30 s on 16 vCPUs (AMD EPYC).", "Our DFT code, DD-RSH-CAM's screened stand-in single point with band energies (4 atoms, 196 k-points, bands at 1 k-point): 39 s on 16 vCPUs (AMD EPYC).", "Our DFT code, r²SCAN single point (4 atoms, 108 k-points): 7 s on 4 vCPUs (Intel Xeon).", "Our DFT code, HSE06 single point with band energies (4 atoms, 196 k-points, bands at 1 k-point): 32 s on 16 vCPUs (AMD EPYC).", "Our DFT code, r²SCAN single point with band energies (4 atoms, 256 k-points, bands at 4 k-points): 6 s on 4 vCPUs (AMD EPYC).", "Our DFT code, r²SCAN DFPT Γ-point phonons, permittivity and Born charges with their ground state (4 atoms, 256 k-points, 864-point k-mesh for the density and further k-points of its own for the field's response): 91 s on 4 vCPUs (AMD EPYC).", "pydefect, finite-size charge corrections, 9 runs: 2 to 3 s each on 4 vCPUs, summing to 20 s.", "Its runs, timed or not, include those on the perfect crystal, and the semilocal search for the defect's structures."]}}